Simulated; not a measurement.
{"formula": "Mo3Al", "space_group": "Pm-3n", "property": "relaxed structure and ground state", "method": {"name": "HSEsol", "program": "dft", "in_general": "The crystal is relaxed with density functional theory in a plane-wave PAW code, using HSEsol, a hybrid of PBEsol with a quarter of exact exchange at short range, with spin. DFT starts from a learned potential's guess (PET-MAD or PET-OMat) where that lies near the starting structure, and from the starting structure too where the guess goes far. A few collinear magnetic orders are tried wherever a moment survives, and the relaxation keeps the starting symmetry unless such an order lowers it. All this is at 0 K, for perfectly ordered crystals, without zero-point energy, spin–orbit coupling, a Hubbard U or long-range dispersion forces. Here r²SCAN relaxes each crystal first and searches its magnetic orders. HSEsol then relaxes it again on a coarser k-mesh, and its energy is corrected to the usual mesh by the change that r²SCAN shows between the two. In HSE06, where we tested it, that leaves an error of about 2 meV per atom in an insulator, and up to 20 in a metal. Where both functionals give a crystal no moments and a gap of over 0.15 eV, and r²SCAN shows that the coarser mesh displaces its structure, that is corrected in the same way.", "caveats": ["HSEsol keeps HSE06's screening length, which HSE06's authors chose partly by its agreement with 13 solids' measured band gaps."]}, "notes": ["HSEsol began from r²SCAN's result, and ran on a coarser k-mesh. Its energy is corrected to the usual mesh by the change that r²SCAN shows between the two, which in a metal leaves it uncertain by 5 to 20 meV per atom."], "values": {"volume_Å3_per_atom": 14.62, "density_g_per_cm3": 8.94, "formation_energy_eV_per_atom": -0.252, "band_gap_eV": 0.0, "magnetic_order": "none"}, "structure": {"cell": {"a": 4.89}, "sites": [["Mo", "6c", 0.25, 0, 0.5], ["Al", "2a", 0, 0, 0]], "relaxed_in": "HSEsol", "starting_structure": "a calculated one from the Materials Project", "before_relaxation": {"space_group": "Pm-3n", "cell": {"a": 4.951}, "sites": [["Mo", "6c", 0.25, 0, 0.5], ["Al", "2a", 0, 0, 0]]}}, "notes_on_the_results": {"notes": ["Relaxed Mo₃Al: space group Pm-3n, 8 atoms in the primitive cell, 14.62 Å³ per atom, 8.94 g/cm³", "Neighbours: Mo has 10 Mo (2 at 2.44 and 8 at 2.99 Å) and 4 Al at 2.73 Å. Al has 12 Mo at 2.73 Å [icosahedron].", "Formation energy: −0.252 eV per atom, from bcc Mo (space group Im-3m) and fcc Al (space group Fm-3m).", "Magnetism: no moments. No lower state with moments came from a search in r²SCAN, or from a start with high spins in HSEsol.", "r²SCAN had relaxed the crystal to 15.12 Å³ per atom.", "Band gap (HSEsol): none, so it is a metal."]}, "run_times": {"this_calculation": ["r²SCAN single point, 7 runs (8 atoms): from 4 s (256 k-points, light settings) to 11 s (686 k-points) on 4 vCPUs, summing to 45 s.", "r²SCAN relaxation (8 atoms, 500 k-points, 5 steps): 7 s on 4 vCPUs (AMD EPYC).", "HSEsol single point, 3 runs (8 atoms, 5×5×5 k-mesh): from 11 s to 38 s (spin-polarised) on 16 vCPUs, summing to 72 s.", "HSEsol relaxation (8 atoms, 5×5×5 k-mesh, 5 steps): 96 s on 16 vCPUs (AMD EPYC).", "Together these used 48 vCPU-minutes."]}}